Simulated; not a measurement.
{"formula": "Cs2RbAgF6", "space_group": "Fm-3m", "property": "effective masses", "method": {"name": "r²SCAN without spin–orbit coupling or phonons, as the bare bands' conductivity masses, averaged over each edge's carriers at 300 K", "program": "The DFT code and BoltzTraP2 26.3.1"}, "notes": ["The distance to the next band is the least at one k-point, among the states within 0.1 eV of the edge.", "The masses are averaged over magnetic domains.", "The moments are held in their order, which a real crystal may have lost at 300 K. Another order, even of nearly the same energy, can halve or double a heavy mass.", "Values are capped at 50 mₑ. A heavier mass is only rough, and the interpolation's noise can make it far too light.", "The remaining notes are on the crystal's structure and ground state.", "r²SCAN can choose the wrong magnetic order, or give one to a crystal that really has none."], "caution": "Some of these results are doubtful; see the notes after them.", "structure": {"cell": {"a": 9.407}, "sites": [["Cs", "8c", 0.25, 0.25, 0.25], ["Rb", "4a", 0, 0, 0], ["Ag", "4b", 0.5, 0.5, 0.5], ["F", "24e", 0.2795, 0, 0]], "relaxed_in": "r²SCAN", "starting_structure": "a calculated one from the Alexandria database"}, "values": {"electron_mass_mₑ": "over 50", "electron_density_of_states_mass_mₑ": 34, "effective_density_of_conduction_states_at_300_K_per_cm3": 4.9e+21, "distance_to_the_next_conduction_band_of_its_spin_eV": 0.0, "hole_mass_mₑ": "over 50", "hole_density_of_states_mass_mₑ": 38, "effective_density_of_valence_states_at_300_K_per_cm3": 5.9e+21, "distance_to_the_next_valence_band_of_its_spin_eV": 0.0}, "ground_state": {"method": "r²SCAN", "program": "dft", "energy_above_hull_meV_per_atom": 0, "magnetic_order": "antiferromagnetic"}, "notes_on_the_results": {"notes": ["Electrons: 230 mₑ in all directions. Their density-of-states mass, with all bands and valleys, is 33.6 mₑ. At the edge's own wavevector, the next band of its spin lies 0.03 eV higher. Among the states within 0.1 eV of the edge, that vertical distance falls to zero.", "Holes: 120 mₑ in all directions. Their density-of-states mass, with all bands and valleys, is 38.0 mₑ. At the edge's own wavevector, the next band of its spin lies 0.02 eV lower. Among the states within 0.1 eV of the edge, that vertical distance falls to zero.", "The gap of these bands, 1.56 eV, is well under HSE06's, 3.11, so their edges may be other states than the real ones, or have other shapes.", "The magnetic cell is twice as large as the crystal's primitive cell. That folds the bands, so the next band can be the same one, brought from another wavevector.", "The interpolation failed our checks on a uniform k-mesh of 196 points, so these masses are from one of 392, with any finer points near the band edges.", "A check of the slopes at some points suggests that the interpolation makes the holes about 10% too heavy.", "The remaining notes are on the crystal's structure and ground state.", "Without a U, the gap in r²SCAN of a compound with moments on an open d shell can be several times too narrow."], "on_the_method": {"known_error": "We have no test on magnets or on bands as narrow as its electrons' and holes', whose masses depend strongly on the functional, and whose real carriers often hop as small polarons."}}, "run_times": {"this_property": ["r²SCAN single point with band energies, 10 runs (20 atoms, 108 k-points, spin-polarised): from 8 s (bands at 1 k-point) to 1.8 min (bands at 320 k-points) on 16 vCPUs, summing to 5.2 min.", "BoltzTraP2, band interpolation and Boltzmann transport, 2 runs (20 atoms, 8 bands): 4 s (28 irreducible k-points) and 4 s (110 irreducible k-points) on 4 vCPUs (AMD EPYC).", "Together these used 84 vCPU-minutes."]}}